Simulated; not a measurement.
{"step": "Mo((CH3)3CN)2(N(CH3)2)2(NH)* → Mo((CH3)3CN)2(N(CH3)2)(NH)* + N(CH3)2*", "face": "β-Mo₂N(001)", "about": "Part of a network of reactions for the thermal atomic layer deposition of Mo2N on itself. The slab was cut from the crystal at rev-vdW-DF2's lattice (a = 4.244, c = 7.987 Å), and is 10.3 Å thick, with its lowest 67% of atoms held and Mo and N outermost. In rev-vdW-DF2 it had the lowest surface energy of 12 endings with the film's own formula, of 8 low-index faces that aren't polar, each in its smallest cell. In rev-vdW-DF2's tests of this slab with Cl, CO and an adatom, a finer k-mesh than the energies' moved an energy of adsorption by up to 0.03 eV (1.3%), a wider cell (where the site was the same) by 0.01 eV (0.4%), and more held layers by 0.01 eV (0.6%), where the percentages are of those energies' mean size. In rev-vdW-DF2 3.5% of the bulk crystal's phonon modes are imaginary, down to 125i cm⁻¹, so it may distort, though this slab didn't. By that functional's static energies this ending would take up more N wherever the film is stable, so a lone fragment here binds to a face that would probably be partly covered. Vibrations are taken on a rigid slab, so by the reduced mass the stretch of a bond to one of its N, other than H's, can be a quarter or more too low. The film is taken to be this form of the crystal, though it may grow in another, or be amorphous.", "method": "Plane-wave PAW DFT in our DFT code. rev-vdW-DF2 made the structures and vibrations, from starts that learned potentials proposed, and r²SCAN+rVV10, optB88-vdW and RPBE are single points on those structures. optB88-vdW is close kin to rev-vdW-DF2, so their agreement shows little, and RPBE has no dispersion, so it binds large fragments too weakly. A star marks what is adsorbed. Each fragment is alone in its cell on a clean face, where a film that grows is crowded and rough. Energies are electronic, with no zero-point energy unless they say so. The slab is Mo108N54, with its lowest 108 atoms held, in a cell of 1.62 nm² by 30 Å, with a dipole correction. Its k-mesh is 2×2 shifted for structures and 2×2 shifted for energies, which are extrapolated from a Gaussian smearing of 0.2 eV. Each energy had a search for lower electronic states. rev-vdW-DF2's also tested for a magnet, and the other methods have spin only where it found one. Wavenumbers are with the slab held still, so by the reduced mass the stretch of a bond to one of its atoms is too low, by up to about half where that atom is much the lighter. Reactants and products are each at their lowest found, and apart, from runs that aren't among those timed here. Atoms count as bonded within 1.22 times the sum of their covalent radii plus 0.1 Å, and hollows of different stacking aren't told apart.", "search": "The learned potential PET-MAD began 18 scans and 40 guesses with the bonds half made, and refined the lowest, which it also tried at 24 other places. Another learned potential climbed from 32 copies of the lowest tops. DFT tried 2 of the lowest paths, and a lower one may exist. Moves between sites and conformers are taken to be faster than the step. One calculator jumped between all these structures, which is the likely cause of any warning on its trajectory's energy.", "known_errors": ["Against 15 barriers of small molecules on Ru, Rh, Ir and NiAl, derived from measurements (three are those of functionals that match molecular beams, one of them RPBE), the mean absolute error was 0.41 eV (46% of the mean size) in rev-vdW-DF2, 0.50 (55%) in r²SCAN+rVV10, 0.35 (39%) in optB88-vdW and 0.16 (18%) in RPBE. On average rev-vdW-DF2 put the 7 from the gas 0.56 eV (77%) too low, the 5 splittings on the surface 0.29 eV (31%) too low and the 3 recombinations 0.28 eV (22%) too high. In rev-vdW-DF2, 29 differences between them of over 0.2 eV (0.87 on average) were 58% off, and 86% had the right sign. So rev-vdW-DF2 missed our pass mark (0.2 eV and 25%, with differences under 50% off and 85% right in sign). RPBE met it. Trends between faces are barely tested. No measured case had a halogen, a precursor or a large ligand, or was on Mo or a silicide.", "In all 26 whole reactions that were checked against tabulated enthalpies (of metal halides, carbonyls and RuO₄), all four methods put the way from the gaseous precursor to the film too far uphill, by a mean 1.6 to 1.9 eV a molecule (47% to 57% of the mean size). Their spread doesn't show this error, and how it's shared among the steps is unknown.", "A random 162 steps were searched again on PET-MAD alone, about three times as hard and from another seed. In rev-vdW-DF2 its top was over 0.1 eV lower (about 14% of a typical barrier) in 24, and that much higher in 11. Only 10 of the lower ones were converged saddles that lead to the products, and those were at most 0.5 eV lower.", "As a test of the program alone, VASP made r²SCAN+rVV10 single points on the same structures for 1099 steps of smaller fragments without spin. Its barriers differed from our DFT code's by a mean 0.004 eV (0.6% of their mean size), and by at most 0.03."], "outcome": "The top is a saddle that was converged on DFT's forces, with a negative curvature along its mode. DFT relaxations from its two sides gave the structures before and after it. Those could stop at 0.05 eV/Å, so either may be a shelf and no true minimum.", "top_above_the_reactants_eV": {"rev-vdW-DF2": 0.42, "r²SCAN+rVV10": 0.42, "optB88-vdW": 0.49, "RPBE": 0.81, "range": "0.39 eV, 73% of their mean size (0.07 eV without RPBE)"}, "reaction_energy_eV": {"rev-vdW-DF2": -1.59, "r²SCAN+rVV10": -1.6, "optB88-vdW": -1.51, "RPBE": -1.32, "range": "0.28 eV, 19% of their mean size (0.09 eV without RPBE)", "signs": "agree"}, "rates": {"about": "By transition-state theory, at kT/h over the highest in free energy of the top and the two sides, with no tunnelling, diffusion or count of equivalent paths. Where two fragments meet, a constant is per site, and is to be multiplied by both coverages. The adsorbate's atoms vibrate harmonically on a rigid slab, with imaginary modes and those under 50 cm⁻¹ raised to that, which understates the entropy of what is loosely bound.", "°C": [200, 300, 400], "forward": {"rev-vdW-DF2_zero_point_change_to_the_top_eV": -0.12, "rev-vdW-DF2_prefactor_over_the_top_at_300_°C_per_s": "1.5e+12", "log10_rate_constant_per_s": {"rev-vdW-DF2": [9.0, 9.6, 10.0], "r²SCAN+rVV10": [9.0, 9.6, 10.0], "optB88-vdW": [8.2, 8.9, 9.4], "RPBE": [4.9, 6.2, 7.1], "range": [4.1, 3.4, 2.9], "range_without_RPBE": [0.8, 0.7, 0.6]}}, "backward": {"rev-vdW-DF2_zero_point_change_to_the_top_eV": -0.04, "rev-vdW-DF2_prefactor_over_the_top_at_300_°C_per_s": "6.5e+11", "log10_rate_constant_per_s": {"rev-vdW-DF2": [-9.2, -5.5, -3.0], "r²SCAN+rVV10": [-9.2, -5.6, -3.0], "optB88-vdW": [-9.1, -5.5, -2.9], "RPBE": [-10.5, -6.6, -3.9], "range": [1.4, 1.1, 1.0], "range_without_RPBE": [0.1, 0.1, 0.1]}}}, "in_rev-vdW-DF2": {"apart": {"Mo((CH3)3CN)2(N(CH3)2)2(NH)*": "Mo to 4 Mo and 1 N; N to 1 Mo (×4)", "Mo((CH3)3CN)2(N(CH3)2)(NH)*": "Mo to 4 Mo; N to 1 Mo (×4)", "N(CH3)2*": "N to 2 Mo"}, "along_the_path": {"before": {"eV_against_the_top_on_the_structures_mesh": -0.26, "parting_Mo1–N34_Å": 2.53, "bonded": "Mo to 4 Mo; H to 1 Mo (×2); N to 1 Mo (×4); C to 1 Mo"}, "top": {"eV_against_the_top_on_the_structures_mesh": 0.0, "parting_Mo1–N34_Å": 3.52, "bonded": "Mo to 4 Mo; H to 1 Mo (×3); N to 1 Mo (×4)"}, "after": {"eV_against_the_top_on_the_structures_mesh": -0.36, "parting_Mo1–N34_Å": 4.07, "bonded": "Mo to 4 Mo; H to 1 Mo (×2); N to 1 Mo (×3); N to 2 Mo"}}, "at_the_top": {"bonds_to_the_slab_Å": {"Mo1–Mo(s)": [2.76, 2.85, 2.87, 3.23], "H4–Mo(s)": [2.12], "N15–Mo(s)": [2.07], "H22–Mo(s)": [2.12], "N29–Mo(s)": [1.96], "H31–Mo(s)": [2.15], "N34–Mo(s)": [2.13], "N48–Mo(s)": [1.93]}, "own_bonds_Å": {"C2–C6": 1.54, "C6–C7": 1.54, "C6–C11": 1.54, "Mo1–N15": 1.9, "C6–N15": 1.47, "C16–C20": 1.54, "C20–C21": 1.54, "C20–C25": 1.54, "Mo1–N29": 2.06, "C20–N29": 1.47, "C30–H31": 1.15, "C30–N34": 1.45, "N34–C35": 1.43, "Mo1–N43": 2.06, "C39–N43": 1.45, "N43–C44": 1.45, "Mo1–N48": 2.03}, "bader_charge_e": -1.82, "bader_charges_e": {"Mo1": 1.58, "C2": -0.04, "C6": 0.38, "C7": 0.01, "C11": 0.02, "N15": -1.08, "C16": 0.02, "C20": 0.37, "C21": -0.05, "C25": 0.02, "N29": -1.11, "C30": 0.31, "N34": -1.06, "C35": 0.33, "C39": 0.35, "N43": -1.04, "C44": 0.35, "N48": -1.18}, "work_function_eV": {"clean": 4.16, "with_it": 3.29}, "d_band_centre_of_the_bonded_atoms_when_clean_eV": -0.32, "largest_move_of_a_slab_atom_Å": 0.31, "wavenumbers_cm-1": "103i 65 78 83 96 108 114 124 139 151 156 159 175 183 191 202 207 210 217 223 236 242 247 250 261 275 279 281 285 293 297 304 317 324 335 357 377 381 403 412 421 429 462 486 496 511 513 524 533 542 585 621 658 770 775 803 861 869 885 888 894 924 929 941 944 966 971 974 1001 1009 1013 1025 1045 1060 1078 1099 1129 1130 1136 1137 1164 1167 1180 1185 1191 1208 1261 1266 1301 1314 1318 1349 1350 1355 1367 1375 1394 1397 1397 1399 1406 1412 1417 1418 1427 1431 1434 1435 1440 1443 1456 1463 1472 1493 1504 1505 2400 2526 2649 2681 2712 2796 2831 2835 2845 2863 2869 2891 2902 2943 2948 2953 2957 2959 2963 2990 2993 3016 3017 3023 3029 3033 3045 3055 3056 3113 3375", "structure_Å": "Mo1 0.00 0.00 1.93; C2 3.79 -1.52 2.44; H3 4.44 -1.85 3.26; H4 4.49 -1.23 1.61; H5 3.13 -2.36 2.18; C6 2.96 -0.28 2.82; C7 3.88 0.95 2.87; H8 4.70 0.82 3.59; H9 4.36 1.10 1.87; H10 3.32 1.86 3.13; C11 2.38 -0.55 4.21; H12 3.19 -0.57 4.96; H13 1.65 0.21 4.50; H14 1.88 -1.53 4.22; N15 1.90 -0.05 1.82; C16 0.59 2.75 4.27; H17 0.66 3.62 4.93; H18 -0.07 2.01 4.73; H19 1.60 2.30 4.20; C20 0.11 3.19 2.87; C21 1.26 4.06 2.32; H22 0.84 4.65 1.47; H23 1.60 4.81 3.06; H24 2.13 3.44 2.04; C25 -1.14 4.07 3.01; H26 -0.92 4.98 3.60; H27 -1.97 3.55 3.49; H28 -1.47 4.41 2.01; N29 -0.14 2.06 1.96; C30 -3.60 -1.58 2.29; H31 -4.39 -2.31 1.89; H32 -2.64 -2.12 2.30; H33 -3.95 -1.44 3.33; N34 -3.49 -0.32 1.59; C35 -4.46 0.63 2.06; H36 -4.54 0.65 3.17; H37 -5.51 0.42 1.70; H38 -4.18 1.70 1.82; C39 -2.00 0.77 4.22; H40 -2.95 0.22 4.38; H41 -1.75 1.21 5.21; H42 -2.17 1.58 3.50; N43 -0.97 -0.13 3.74; C44 -0.91 -1.27 4.64; H45 -1.89 -1.79 4.71; H46 -0.67 -0.93 5.67; H47 -0.15 -1.99 4.35; N48 -0.21 -2.02 1.87; H49 -0.30 -2.80 2.53; Mo(s) -2.41 -0.02 -0.22; Mo(s) 1.88 -0.01 -0.24; Mo(s) -0.27 1.97 0.01; Mo(s) -0.23 -2.03 -0.06; Mo(s) 4.05 -2.13 -0.26; Mo(s) 1.84 4.23 -0.36; Mo(s) -4.48 -2.11 -0.25"}}, "notes": ["Whatever has over nine atoms other than H is in a wider cell than the rest. Each energy is taken against its own cell's clean slab."], "doubts": ["Some of these results are doubtful; see the notes after them."], "notes_on_the_results": {"doubts": ["Mo((CH3)3CN)2(N(CH3)2)(NH)* had the program's warning on its electronic state: density in vacuum."]}, "run_times": ["a search for a fragment's poses with the learned potential PET-MAD (211 atoms): 3,140 s on 16 vCPUs (AMD EPYC).", "a search for a step's saddles with the learned potential PET-MAD (211 atoms): 5,546 s on 16 vCPUs (Intel Xeon).", "rev-vdW-DF2 search for a saddle and its ends in our DFT code, with the learned potential PET-MAD choosing the steps (211 atoms): 3,276 s on 16 vCPUs (AMD EPYC).", "rev-vdW-DF2 relaxation of a slab in our DFT code (162 atoms): 446 s on 16 vCPUs (Intel Xeon).", "rev-vdW-DF2 single point on a slab in our DFT code, with a search for lower electronic states, 3 runs (162 to 211 atoms): 199 to 1,170 s each on 16 vCPUs (AMD EPYC, Intel Xeon).", "r²SCAN+rVV10 single point on a slab in our DFT code, with a search for lower electronic states, 2 runs (162 to 211 atoms): 300 to 519 s each on 16 vCPUs (AMD EPYC, Intel Xeon).", "optB88-vdW single point on a slab in our DFT code, with a search for lower electronic states, 2 runs (162 to 211 atoms): 121 to 204 s each on 16 vCPUs (AMD EPYC, Intel Xeon).", "RPBE single point on a slab in our DFT code, with a search for lower electronic states, 2 runs (162 to 211 atoms): 101 to 106 s each on 16 vCPUs (AMD EPYC, Intel Xeon).", "searches for saddles and their ends with a learned potential, and not DFT (211 atoms): 24 s on one shared H100.", "rev-vdW-DF2 force constants of an adsorbate by finite differences in our DFT code, 9 runs (211 atoms): 1,659 to 6,152 s each on 16 vCPUs (AMD EPYC, Intel Xeon)."]}